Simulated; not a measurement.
{"formula": "KAs4O6I", "space_group": "P6/mmm", "property": "band gap", "method": {"name": "HSE06, without phonons or spin–orbit coupling, but for the values that name the coupling", "program": "dft", "known_error": "In our tests on 150 semiconductors to which it gave 1 to 4 eV, HSE06 missed the measured gap by 0.3 eV on average, and was up to about 1 eV too narrow in ionic ones."}, "notes": ["The change that spin–orbit coupling makes to the gap is from HSE06 made self-consistent with it.", "In our tests on 16 gaps under 4 eV, HSE06 with the coupling was 0.2 eV narrower than measured on average, and it can be 1 eV narrower in an ionic crystal."], "values": {"band_gap_eV": 3.63, "gap_type": "indirect", "valence_top_at": "L", "conduction_bottom_at": "Γ", "least_direct_gap_eV": 4.19, "least_direct_gap_at": "Γ", "band_gap_with_spin_orbit_eV": 3.54, "least_direct_gap_with_spin_orbit_eV": 4.09}, "structure": {"cell": {"a": 5.276, "c": 9.009}, "sites": [["K", "1a", 0, 0, 0], ["As", "4h", "1/3", "2/3", 0.2837], ["O", "6i", 0.5, 0, 0.1755], ["I", "1b", 0, 0, 0.5]], "relaxed_in": "r²SCAN+rVV10", "starting_structure": "a measured one from the Crystallography Open Database"}, "ground_state": {"method": "r²SCAN+rVV10", "program": "dft", "energy_above_hull_meV_per_atom": 0, "band_gap_eV": 3.03, "band_gap_with_spin_orbit_eV": 2.97, "magnetic_order": "none"}, "run_times": {"this_property": ["HSE06 single point with band energies (12 atoms, 32 k-points, bands at 2 k-points): 15 s on 16 vCPUs (AMD EPYC).", "HSE06 single point (12 atoms, 32 k-points): 12 s on 16 vCPUs (AMD EPYC).", "HSE06+SOC single point (12 atoms, 32 k-points): 2.0 min on 16 vCPUs (Intel Xeon).", "Together these used 40 vCPU-minutes."]}}